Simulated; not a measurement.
{"formula": "SrY2F8", "space_group": "C2/m", "property": "band gap", "method": {"name": "HSE06, without phonons or spin–orbit coupling, but for the values that name the coupling", "program": "dft"}, "notes": ["Coordinates of k are in the reciprocal axes of the conventional cell."], "values": {"band_gap_eV": 9.41, "gap_type": "indirect", "valence_top_at": "zone-boundary point k = (0, 1, 0.5)", "conduction_bottom_at": "Γ", "least_direct_gap_eV": 9.47, "least_direct_gap_at": "Γ", "band_gap_with_spin_orbit_eV": 9.41}, "structure": {"cell": {"a": 6.891, "b": 10.237, "c": 4.203, "beta": 101.83}, "sites": [["Sr", "2a", 0, 0, 0], ["Y", "4h", 0, 0.3219, 0.5], ["F", "4g", 0, 0.2472, 0], ["F", "4i", 0.3794, 0, 0.2063], ["F", "8j", 0.1887, 0.1354, 0.5723]], "relaxed_in": "r²SCAN", "starting_structure": "a calculated one, made by putting other elements into a structure from the Materials Project or the Crystallography Open Database and relaxing it with the learned potential PET-OMat"}, "ground_state": {"method": "r²SCAN", "program": "dft", "energy_above_hull_meV_per_atom": 22, "band_gap_eV": 7.9, "magnetic_order": "none"}, "notes_on_the_results": {"notes": ["Spin–orbit coupling doesn't change the gap in r²SCAN on this structure, and so is taken not to change HSE06's."], "on_the_method": {"known_error": "In our tests on 19 halides to which it gave over 6 eV, HSE06 was 2 eV narrower than the measured gap on average."}}, "run_times": {"this_property": ["HSE06 single point with band energies (11 atoms, 36 k-points, bands at 4 k-points): 14 s on 16 vCPUs (Intel Xeon).", "r²SCAN+SOC single point with band energies (11 atoms, 80 k-points, with a search for the band edges over many further k-points): 9 s on 16 vCPUs (AMD EPYC).", "Together these used 6.1 vCPU-minutes.", "Of these, the runs added for a study of the band edges with spin–orbit coupling (methods run: r²SCAN+SOC) used 2.4 vCPU-minutes.", "A calculation may also rest on runs that weren't added for it."]}}